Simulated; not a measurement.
{"material": "amorphous SiO₂/largely crystalline HfO₂ with an oxide layer of 50% Dy and 50% Pa", "family": "dipole layers between amorphous silica and largely crystalline hafnia", "design": {"dopant": "Dy", "codopant": "Pa", "share": 50}, "added_cations_1e14_per_cm2": {"Dy": 3.63, "Pa": 3.63}, "method": "Learned potentials made this structure. NEP89 quenched the two films, and PET-MAD relaxed them, and then, with every mass set to 25 u, melted the middle of the stack at 5000 K, held it at 3200 K for 4.5 ps, cooled it to 1400 K in 9 ps and then to 100 K, and relaxed it. r²SCAN in our DFT code at 500 eV (PAW, Γ point, dipole correction) then relaxed it for up to 12 steps, towards 0.12 eV/Å. Atoms tagged 0 stayed where the potentials put them, and those tagged 2 moved as one body. The undoped stacks' and crystalline oxides' values were calculated beforehand in our DFT code, with the same PAW files. A threshold shift is the vacuum step of a blank, which is the same stack with a layer of HfO₂, less this stack's. The learned potential is poor for open 4f shells, so it melted Y in place of Dy, and only the DFT relaxation tells the two apart. There Dy is trivalent, with its 4f electrons held in the core, so their levels are left out of the gap.", "check_against_measurements": "This method missed its check: for six elements, differences between mean shifts were 0.32 V off, where 0.25 was allowed and predicting no change gives 0.44. That supports a large change's direction, and not its size. The other quantities are unchecked. Measured with Dy alone, in other stacks: about −0.25 V from a 1 nm cap, of which an unknown share reached the interface (Van Elshocht et al., Journal of Vacuum Science and Technology B 27, 209, 2009). No measured shift was compared for Pa.", "limits": "There is no silicon channel, gate metal or fixed charge, and the layer was put at the interface by hand. The potentials have no explicit long-range electrostatics. PET-MAD's energies favour large dipoles more than r²SCAN's do, so it probably exaggerates differences between layers. The slab's free faces can set its gap. The melt's height is fixed by an assumed volume for each oxide, which the added thickness mostly repeats.", "note": "This is one small glass. Its step scatters from glass to glass by 0.6 to 1.2 V, depending on the layer, so only the mean of many is a prediction. A state's shares are as our DFT code divides it among the atoms, and another division would give other shares.", "caution": "Some of these results are doubtful; see the notes after them.", "zero_of_the_shifts": "The blank only adds HfO₂ to HfO₂, which should shift nothing, yet its vacuum step lies 0.26 ± 0.05 V from that of the stack with no layer, for an unknown cause. So the zero of these shifts is unsure by about that much, and those from the blank were mostly more negative than the measured ones. This layer's mean shift is negative from the blank and positive from the stack with no layer, so the calculation doesn't show which way it moves a threshold.", "threshold_shift_of_all_cells_V": {"mean": -0.192, "standard_error": 0.068, "cells": 128, "mean_from_the_stack_with_no_layer": 0.073}, "r2SCAN": {"vacuum_step_hafnia_less_silica_eV": -2.307, "slab_gap_eV": 2.54, "highest_filled_state_shares": {"Si": 0.04, "O": 0.95, "Hf": 0.0, "Dy": 0.01, "Pa": 0.0}, "lowest_empty_state_shares": {"Si": 0.0, "O": 0.11, "Hf": 0.02, "Dy": 0.0, "Pa": 0.87}, "threshold_shift_V": 0.707, "largest_force_left_eV_per_angstrom": 0.48, "dopants": {"Dy": {"effective_coordination_number": 5.39, "oxygen_bond_angstrom": 2.272, "share_of_its_oxygens_on_Si": 0.42, "share_of_its_oxygens_on_Hf": 0.53}, "Pa": {"effective_coordination_number": 4.68, "oxygen_bond_angstrom": 2.121, "share_of_its_oxygens_on_Si": 0.13, "share_of_its_oxygens_on_Hf": 0.53}}, "Si_O_Si_bridges": 42, "oxygens_on_one_Si": 12, "O_O_bonds": 0}, "structure_from_the_learned_potentials": {"cell_angstrom": [10.5, 10.5, 29.0], "elements": "Si Si Si Si O Si O O O O O O O O Si O Si O O O O Si Si O Si O Si Si O Si O Si O O Si O O Si Si O Si O O O Si O Si O O O O O O O O Si O O O Si O O O O O O Si O O O Si O O O O Hf Hf Hf O O Hf O Hf O Hf O O Hf O O Hf Hf O O Hf Hf O O Hf Hf O O O O Hf O O Hf O Hf O O Hf O O O O O O O Hf O O O O Hf Hf O O O O O Hf Hf O O O O O O O O Hf Hf O O O O O Dy O Dy O Dy O O Pa Pa O O O Pa O O O Dy O Pa", "tags": "101101010100101010011001100100000010100100011100110111110010110101011110122222222111122111122121111111221112212121212212111211212211122212122222111111111111111111111111", "positions_angstrom": [[5.338, 0.132, 10.932], [0.029, 0.477, 6.0], [4.999, 2.734, 12.308], [1.292, 1.152, 9.688], [0.359, 4.674, 5.361], [9.246, 2.603, 10.809], [9.82, 3.483, 7.383], [8.495, 1.181, 11.256], [0.684, 6.24, 7.571], [6.254, 0.81, 9.747], [0.181, 1.954, 5.349], [3.672, 9.9, 7.653], [10.478, 7.483, 9.772], [10.15, 7.222, 5.372], [4.404, 3.978, 9.345], [7.643, 7.976, 5.45], [10.312, 6.101, 8.921], [6.54, 6.491, 7.248], [8.519, 3.264, 5.08], [4.114, 9.846, 10.337], [5.433, 8.636, 13.964], [5.299, 6.483, 8.26], [2.772, 0.63, 7.051], [3.746, 2.872, 13.293], [7.602, 0.167, 10.418], [7.267, 3.893, 7.303], [9.726, 9.904, 8.521], [1.796, 4.946, 10.721], [4.418, 3.445, 7.752], [9.18, 8.419, 5.877], [9.658, 9.838, 5.201], [4.358, 3.107, 6.181], [4.987, 6.878, 5.169], [2.139, 1.494, 8.279], [1.556, 6.663, 15.478], [1.559, 10.446, 6.209], [1.155, 8.824, 11.721], [0.732, 6.16, 5.941], [6.57, 6.749, 5.66], [5.098, 7.969, 8.888], [3.713, 6.039, 5.832], [9.44, 8.628, 7.496], [3.912, 6.239, 7.436], [4.824, 3.1, 10.673], [3.833, 8.979, 8.983], [2.092, 6.51, 11.096], [8.556, 4.02, 8.257], [9.779, 0.637, 7.445], [5.173, 1.037, 12.244], [8.164, 6.1, 15.007], [2.232, 6.563, 5.439], [0.064, 2.185, 9.963], [5.399, 5.294, 9.344], [5.373, 0.705, 15.227], [8.295, 3.264, 9.658], [9.076, 7.472, 15.01], [7.074, 5.351, 5.01], [8.817, 5.601, 8.58], [9.421, 3.34, 12.207], [9.993, 3.36, 5.772], [0.405, 4.944, 9.869], [2.108, 1.146, 11.051], [3.708, 4.437, 5.484], [0.553, 10.175, 9.399], [3.584, 1.677, 6.092], [1.656, 4.134, 12.046], [7.146, 3.866, 5.678], [2.889, 4.42, 9.639], [2.43, 8.275, 9.279], [8.424, 9.773, 9.425], [1.423, 7.834, 10.464], [5.812, 2.971, 5.448], [6.455, 7.821, 16.475], [0.731, 6.609, 23.938], [7.734, 6.609, 23.931], [4.234, 10.49, 22.46], [5.983, 2.655, 23.561], [7.733, 10.492, 22.462], [5.983, 4.125, 22.168], [9.485, 6.654, 21.975], [9.482, 2.654, 23.567], [6.16, 8.73, 19.34], [4.619, 7.884, 15.477], [7.993, 0.345, 20.288], [5.784, 3.956, 19.729], [5.984, 6.653, 21.975], [9.484, 4.125, 22.176], [3.824, 4.437, 16.586], [0.913, 9.854, 15.916], [4.172, 5.332, 20.323], [9.808, 1.293, 19.608], [7.734, 5.24, 22.458], [7.729, 3.802, 23.988], [9.514, 7.922, 19.14], [0.734, 5.242, 22.463], [6.429, 1.813, 16.483], [1.96, 5.094, 15.618], [6.847, 0.036, 17.63], [0.464, 3.867, 16.861], [2.6, 1.156, 19.848], [2.345, 4.316, 17.956], [7.901, 1.309, 15.138], [2.48, 1.406, 21.978], [2.482, 9.378, 22.177], [6.798, 5.699, 16.576], [0.676, 5.344, 20.33], [0.143, 6.972, 14.679], [0.731, 10.492, 22.463], [5.985, 1.402, 21.977], [6.197, 0.352, 19.519], [2.479, 6.656, 21.979], [9.969, 2.375, 17.887], [4.233, 5.241, 22.459], [2.623, 0.09, 13.899], [4.235, 6.607, 23.933], [9.639, 10.378, 18.096], [9.482, 9.377, 22.171], [4.234, 3.8, 23.986], [4.263, 10.439, 20.267], [5.984, 9.374, 22.171], [7.744, 8.517, 17.901], [0.761, 0.08, 20.271], [3.875, 2.792, 19.896], [0.732, 1.36, 23.938], [9.921, 5.187, 17.857], [9.275, 5.958, 19.52], [2.483, 2.654, 23.563], [7.607, 6.478, 18.262], [7.732, 9.051, 23.988], [0.73, 9.052, 23.989], [1.374, 7.238, 16.991], [7.621, 4.83, 20.284], [2.316, 4.251, 19.907], [2.482, 7.904, 23.565], [4.234, 9.049, 23.987], [0.733, 3.802, 23.991], [9.155, 8.185, 16.48], [7.733, 1.359, 23.937], [4.113, 7.035, 17.953], [4.232, 1.358, 23.932], [2.483, 4.127, 22.174], [9.482, 1.405, 21.981], [5.983, 7.903, 23.561], [9.482, 7.903, 23.561], [6.704, 9.739, 11.481], [9.92, 3.358, 15.307], [5.402, 4.736, 17.968], [2.627, 7.582, 14.692], [2.258, 0.423, 18.057], [8.186, 3.713, 13.98], [8.841, 8.696, 13.971], [1.708, 2.248, 12.864], [0.016, 0.68, 13.714], [6.796, 10.205, 13.778], [6.369, 3.29, 12.926], [1.129, 2.606, 19.92], [0.783, 8.933, 18.064], [3.149, 0.689, 15.929], [6.352, 2.266, 18.791], [7.025, 3.744, 16.035], [2.26, 8.32, 19.509], [0.911, 9.341, 13.713], [4.428, 2.586, 16.619], [3.856, 9.373, 16.577], [4.95, 5.788, 15.584], [9.938, 1.129, 15.903], [1.687, 2.207, 15.891], [4.214, 7.741, 19.69]]}, "structure_after_r2SCAN": {"cell_angstrom": [10.5, 10.5, 29.0], "elements": "Si Si Si Si O Si O O O O O O O O Si O Si O O O O Si Si O Si O Si Si O Si O Si O O Si O O Si Si O Si O O O Si O Si O O O O O O O O Si O O O Si O O O O O O Si O O O Si O O O O Hf Hf Hf O O Hf O Hf O Hf O O Hf O O Hf Hf O O Hf Hf O O Hf Hf O O O O Hf O O Hf O Hf O O Hf O O O O O O O Hf O O O O Hf Hf O O O O O Hf Hf O O O O O O O O Hf Hf O O O O O Dy O Dy O Dy O O Pa Pa O O O Pa O O O Dy O Pa", "tags": "101101010100101010011001100100000010100100011100110111110010110101011110122222222111122111122121111111221112212121212212111211212211122212122222111111111111111111111111", "positions_angstrom": [[5.206, 0.227, 10.853], [0.029, 0.477, 6.0], [4.946, 2.795, 12.335], [1.253, 1.141, 9.638], [0.359, 4.674, 5.361], [9.247, 2.524, 10.703], [9.82, 3.483, 7.383], [8.34, 1.224, 11.226], [0.684, 6.24, 7.571], [6.121, 0.909, 9.651], [0.181, 1.954, 5.349], [3.672, 9.9, 7.653], [10.472, 7.47, 9.747], [10.15, 7.222, 5.372], [4.371, 4.01, 9.321], [7.643, 7.976, 5.45], [10.312, 6.076, 8.91], [6.54, 6.491, 7.248], [8.519, 3.264, 5.08], [4.008, 9.864, 10.288], [5.454, 8.571, 13.603], [5.299, 6.483, 8.26], [2.772, 0.63, 7.051], [3.806, 2.924, 13.558], [7.476, 0.251, 10.291], [7.267, 3.893, 7.303], [9.726, 9.904, 8.521], [1.838, 4.974, 10.663], [4.418, 3.445, 7.752], [9.18, 8.419, 5.877], [9.658, 9.838, 5.201], [4.358, 3.107, 6.181], [4.987, 6.878, 5.169], [2.139, 1.494, 8.279], [1.628, 6.534, 15.001], [1.559, 10.446, 6.209], [1.339, 8.916, 11.454], [0.732, 6.16, 5.941], [6.57, 6.749, 5.66], [5.12, 7.975, 8.899], [3.713, 6.039, 5.832], [9.44, 8.628, 7.496], [3.912, 6.239, 7.436], [4.678, 3.201, 10.736], [3.836, 8.956, 8.938], [2.127, 6.538, 11.016], [8.556, 4.02, 8.257], [9.779, 0.637, 7.445], [5.077, 1.13, 12.17], [8.253, 5.934, 14.614], [2.232, 6.563, 5.439], [-0.098, 2.029, 9.718], [5.395, 5.298, 9.351], [5.584, 0.529, 14.888], [8.262, 3.309, 9.677], [9.151, 7.31, 14.593], [7.074, 5.351, 5.01], [8.817, 5.601, 8.58], [9.703, 3.202, 12.066], [9.993, 3.36, 5.772], [0.392, 4.934, 9.898], [1.983, 1.336, 11.028], [3.708, 4.437, 5.484], [0.592, 10.119, 9.353], [3.584, 1.677, 6.092], [1.883, 4.187, 12.006], [7.146, 3.866, 5.678], [2.846, 4.476, 9.501], [2.453, 8.18, 9.081], [8.388, 9.86, 9.387], [1.47, 7.814, 10.288], [5.812, 2.971, 5.448], [6.623, 7.743, 15.976], [0.88, 6.434, 23.405], [7.883, 6.434, 23.398], [4.383, 10.315, 21.928], [6.132, 2.479, 23.028], [7.882, 10.317, 21.929], [6.132, 3.95, 21.635], [9.634, 6.478, 21.442], [9.631, 2.479, 23.035], [6.335, 8.628, 18.893], [4.679, 7.761, 15.1], [8.15, 0.168, 19.796], [5.894, 3.864, 19.144], [6.133, 6.478, 21.442], [9.633, 3.95, 21.644], [3.873, 4.086, 15.724], [1.03, 9.703, 15.542], [4.318, 5.219, 19.791], [9.948, 1.134, 19.139], [7.883, 5.065, 21.925], [7.878, 3.627, 23.455], [9.717, 7.789, 18.653], [0.883, 5.067, 21.931], [6.627, 1.7, 16.126], [1.995, 4.955, 15.058], [7.018, -0.091, 17.203], [0.613, 3.748, 16.437], [2.754, 1.034, 19.313], [2.562, 4.162, 17.357], [8.07, 1.227, 14.796], [2.629, 1.23, 21.445], [2.631, 9.203, 21.644], [6.805, 5.602, 16.192], [0.828, 5.173, 19.794], [0.22, 6.859, 14.194], [0.88, 10.317, 21.931], [6.134, 1.227, 21.445], [6.342, 0.248, 19.08], [2.628, 6.481, 21.447], [10.055, 2.293, 17.474], [4.382, 5.066, 21.926], [2.651, 0.072, 13.53], [4.384, 6.432, 23.401], [9.774, 10.251, 17.625], [9.631, 9.201, 21.639], [4.383, 3.624, 23.453], [4.4, 10.263, 19.754], [6.133, 9.199, 21.638], [7.89, 8.41, 17.436], [0.923, -0.078, 19.76], [4.044, 2.659, 19.37], [0.882, 1.184, 23.406], [10.044, 5.082, 17.368], [9.411, 5.846, 19.031], [2.632, 2.479, 23.031], [7.708, 6.376, 17.822], [7.881, 8.876, 23.456], [0.879, 8.877, 23.456], [1.468, 7.066, 16.534], [7.756, 4.704, 19.764], [2.497, 4.137, 19.321], [2.631, 7.729, 23.032], [4.383, 8.874, 23.455], [0.882, 3.627, 23.458], [9.314, 8.034, 16.049], [7.882, 1.184, 23.404], [4.496, 7.034, 17.512], [4.381, 1.182, 23.4], [2.632, 3.952, 21.642], [9.632, 1.23, 21.448], [6.132, 7.728, 23.028], [9.631, 7.728, 23.028], [6.568, 9.788, 11.312], [10.148, 3.21, 14.841], [5.409, 4.538, 17.384], [2.709, 7.477, 14.263], [2.341, 0.292, 17.564], [8.291, 3.646, 13.713], [8.833, 8.538, 13.583], [1.512, 2.365, 12.899], [0.022, 0.547, 13.439], [7.032, 9.971, 13.527], [6.347, 3.386, 12.839], [1.314, 2.482, 19.384], [0.956, 8.814, 17.601], [3.412, 0.613, 15.423], [6.566, 2.141, 18.344], [7.217, 3.65, 15.727], [2.502, 8.172, 18.95], [0.998, 9.261, 13.4], [4.596, 2.302, 16.306], [3.889, 9.239, 16.149], [4.993, 5.652, 15.112], [10.082, 0.988, 15.584], [1.861, 2.139, 15.471], [4.44, 7.658, 19.279]]}, "notes_on_the_results": {"known_limit": "Where our DFT code holds a lanthanide's 4f shell in the core, it uses pslibrary's PAW files with an added f projector. That projector was set by agreement with VASP, so a repeat in VASP isn't wholly independent. "}, "run_times": ["melt and quench of 2 cells with the learned potential PET-MAD, 64 runs (168 atoms): 2,068 to 5,717 s each on 4 vCPUs (AMD EPYC, Intel Xeon).", "r²SCAN relaxation in our DFT code, 128 runs (168 atoms): 324 to 1,745 s each on 16 vCPUs (AMD EPYC, Intel Xeon).", "HSE06 single point in our DFT code, 4 runs (168 atoms): 558 to 1,203 s each on 16 vCPUs (AMD EPYC, Intel Xeon)."]}